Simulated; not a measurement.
{"formula": "NbMn4Al", "space_group": "F-43m", "property": "plasma frequency and Fermi velocity", "method": {"name": "r²SCAN", "program": "The DFT code and BoltzTraP2 26.3.1", "known_error": "In our tests on 28 metals, its plasma frequencies missed the measured ones by 13% in the median and were mostly too high, most of all in the magnets Fe and FeSn, at 1.7 and 2.6 times the measured."}, "notes": ["BoltzTraP2 interpolated the bands from 135 irreducible k-points. The sums over the Fermi surface are at 300 K, without spin–orbit coupling, averaged over magnetic domains. The plasma frequency is Drude's, unscreened. All electrons are taken to have one mean free path λ, which isn't calculated. Correlations that make electrons heavier are left out.", "These are the figures of the magnetic order that is given, and can change much with that order.", "The remaining notes are on the crystal's structure and ground state.", "r²SCAN can give a metal moments that are too large, or that the real one lacks, and can choose the wrong order."], "caution": "The crystal's structure or ground state is in some doubt; see the notes after the results.", "values": {"plasma_frequency_eV": 2.51, "rms_fermi_velocity_1e5_m_per_s": 1.95, "resistivity_times_mean_free_path_1e-16_ohm_m2": 16.4}, "structure": {"cell": {"a": 6.858}, "sites": [["Nb", "4a", 0, 0, 0], ["Mn", "16e", 0.6236, 0.6236, 0.6236], ["Al", "4c", 0.25, 0.25, 0.25]], "relaxed_in": "r²SCAN", "starting_structure": "a calculated one from the Alexandria database"}, "ground_state": {"method": "r²SCAN", "program": "dft", "energy_above_hull_meV_per_atom": 86, "magnetic_order": "antiferromagnetic"}, "notes_on_the_results": {"notes": ["On their own k-mesh, these sums have 0.85 states per eV and atom at the Fermi level.", "The remaining notes are on the crystal's structure and ground state.", "In its magnetic order, a distortion strains the crystal by up to 0.6% and shifts atoms by up to 0.04 Å, which is averaged out in the structure that is given."]}, "run_times": {"this_property": ["r²SCAN single point with band energies, 3 runs (12 atoms, 490 k-points, spin-polarised): from 25 s (bands at 135 k-points) to 67 s (bands at 320 k-points) on 16 vCPUs (AMD EPYC), summing to 2.0 min.", "BoltzTraP2, band interpolation and Boltzmann transport, 2 runs (12 atoms): 5 s (12 bands, 60 irreducible k-points) and 5 s (16 bands, 135 irreducible k-points) on 4 vCPUs (AMD EPYC).", "Together these used 32 vCPU-minutes."]}}